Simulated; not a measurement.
{"formula": "Nb2Pd9Pt", "space_group": "P4/mmm", "property": "orbital make-up of the electronic states", "method": {"name": "r²SCAN, with Löwdin's projections of the states", "program": "our DFT code", "known_error": "In our tests on 61 crystals, our DFT code and VASP agreed within 0.05 eV on a centre and 1 point on a share nine times in ten, but another choice of orbitals often changes a share by 10 to 60% of itself, and typically moves a centre by 0.1 eV, or by 0.3 for an early metal's d and 0.7 for a metal's p."}, "notes": ["Our DFT code projects the states on free atoms' orbitals, made orthogonal by Löwdin's method, and our own script averages over energy, so counts and shares are approximate.", "A shell's centre is the mean energy of the middle 80% of its filled states, over all its element's atoms, and its marks are the means around their 10% and 90% points. Its count includes its share of the bonds, so a formally empty shell has one too.", "Energies are from the Fermi level, and states are counted down to −12 eV, or −17 for Nb 4d. A shell may have gaps between its marks, so its centre is a mean and needn't be a level. Weight in a distant band can pull a mark far out, and the centre too.", "Densities of states are of both spins, and are converged to about 5%, except beside narrow peaks and in dips. Those at the Fermi level are averaged over about 0.1 eV, so beside a steep edge they take in its tail.", "The rest of the states lies in shells that aren't named, such as most elements' outer s, or in no orbital, as between the atoms. Most metals' empty p shells aren't projected on, so their neighbours' counts and shares take in part of that weight.", "These states are calculated without spin–orbit coupling, which would split Pt 5d."], "structure": {"cell": {"a": 3.938, "c": 11.771}, "sites": [["Nb", "2g", 0, 0, 0.3245], ["Pd", "1c", 0.5, 0.5, 0], ["Pd", "2e", 0, 0.5, 0.5], ["Pd", "2h", 0.5, 0.5, 0.337], ["Pd", "4i", 0, 0.5, 0.1728], ["Pt", "1a", 0, 0, 0]], "relaxed_in": "r²SCAN", "starting_structure": "a calculated one from the Alexandria database"}, "values": {"filled_shells": {"Nb 4d": {"electrons_per_atom": 3.9, "centre_eV": -3.55, "lower_mark_eV": -5.8, "upper_mark_eV": -0.8}, "Pd 4d": {"electrons_per_atom": 9.2, "centre_eV": -3.47, "lower_mark_eV": -5.5, "upper_mark_eV": -1.3}, "Pt 5d": {"electrons_per_atom": 9.1, "centre_eV": -2.39, "lower_mark_eV": -4.9, "upper_mark_eV": -0.6}}, "states_at_the_fermi_level_per_eV_per_atom": 0.34, "mean_states_per_eV_per_atom_in_ranges_from_the_fermi_level": {"−1.5 to 0 eV": 0.91, "−0.3 to 0 eV": 0.33, "0 to 0.3 eV": 0.37, "0 to 1.5 eV": 0.88}, "shares_at_the_fermi_level_percent": {"Pd 4d": 35, "Nb 4d": 29, "Pt 5d": 17, "the rest": 18}, "states_at_the_fermi_level_per_eV_per_atom_of_its_element": {"Nb 4d": 0.59, "Pd 4d": 0.16, "Pt 5d": 0.69}}, "ground_state": {"method": "r²SCAN", "program": "our DFT code", "energy_above_hull_meV_per_atom": 63, "magnetic_order": "none"}, "notes_on_the_results": {"notes": ["Within 1.5 eV of the Fermi level the density of states, per eV and atom and averaged over about 0.1 eV, is highest (1.51) at +0.65 eV. It stays above half of that from +0.38 to +1.13 eV. Within 1.5 eV of the Fermi level it is lowest (0.33) at −0.05 eV."]}, "run_times": {"this_property": ["Our DFT code, r²SCAN single point with density of states (12 atoms, 243 k-points, 1,734-point k-mesh for the density of states): 38 s on 16 vCPUs (Intel Xeon)."]}}